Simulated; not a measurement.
{"formula": "Pt3AgB", "space_group": "C2/m", "property": "orbital make-up of the electronic states", "method": {"name": "r²SCAN, with Löwdin's projections of the states", "program": "our DFT code", "known_error": "In our tests on 61 crystals, our DFT code and VASP agreed within 0.05 eV on a centre and 1 point on a share nine times in ten, but another choice of orbitals often changes a share by 10 to 60% of itself, and typically moves a centre by 0.1 eV, or by 0.3 for an early metal's d and 0.7 for a metal's p."}, "notes": ["Our DFT code projects the states on free atoms' orbitals, made orthogonal by Löwdin's method, and our own script averages over energy, so counts and shares are approximate.", "A shell's centre is the mean energy of the middle 80% of its filled states, over all its element's atoms, and its marks are the means around their 10% and 90% points. Its count includes its share of the bonds, so a formally empty shell has one too.", "Energies are from the Fermi level, and states are counted down to −12 eV, or −17 for B 2p. A shell may have gaps between its marks, so its centre is a mean and needn't be a level. Weight in a distant band can pull a mark far out, and the centre too.", "Densities of states are of both spins, and are converged to about 5%, except beside narrow peaks and in dips. Those at the Fermi level are averaged over about 0.1 eV, so beside a steep edge they take in its tail.", "The rest of the states lies in shells that aren't named, such as most elements' outer s, or in no orbital, as between the atoms. Most metals' empty p shells aren't projected on, so their neighbours' counts and shares take in part of that weight.", "These states are calculated without spin–orbit coupling, which would split Pt 5d."], "values": {"filled_shells": {"Pt 5d": {"electrons_per_atom": 8.9, "centre_eV": -3.47, "lower_mark_eV": -6.2, "upper_mark_eV": -1.1}, "Ag 4d": {"electrons_per_atom": 9.9, "centre_eV": -4.17, "lower_mark_eV": -5.6, "upper_mark_eV": -2.2}, "B 2p": {"electrons_per_atom": 2.5, "centre_eV": -5.46, "lower_mark_eV": -7.6, "upper_mark_eV": -1.7}}, "states_at_the_fermi_level_per_eV_per_atom": 0.32, "mean_states_per_eV_per_atom_in_ranges_from_the_fermi_level": {"−1.5 to 0 eV": 0.76, "−0.3 to 0 eV": 0.4, "0 to 0.3 eV": 0.27, "0 to 1.5 eV": 0.27}, "shares_at_the_fermi_level_percent": {"Pt 5d": 65, "B 2p": 10, "Ag 4d": 3, "the rest": 22}, "states_at_the_fermi_level_per_eV_per_atom_of_its_element": {"Pt 5d": 0.35, "Ag 4d": 0.055, "B 2p": 0.16}}, "structure": {"cell": {"a": 9.721, "b": 5.686, "c": 5.48, "beta": 106.94}, "sites": [["Pt", "4i", 0.0399, 0, 0.269], ["Pt", "8j", 0.2128, 0.246, 0.7306], ["Ag", "4i", 0.4633, 0, 0.7319], ["B", "4i", 0.1689, 0, 0.0015]], "relaxed_in": "r²SCAN", "starting_structure": "a calculated one from the Alexandria database"}, "ground_state": {"method": "r²SCAN", "program": "our DFT code", "energy_above_hull_meV_per_atom": 0, "magnetic_order": "none"}, "notes_on_the_results": {"notes": ["Within 1.5 eV of the Fermi level the density of states, per eV and atom and averaged over about 0.1 eV, is highest (1.25) at −1.15 eV. Within 1.5 eV of the Fermi level it is lowest (0.23) at +0.40 eV."]}, "run_times": {"this_property": ["Our DFT code, r²SCAN single point with density of states (10 atoms, 448 k-points, 2,548-point k-mesh for the density of states): 46 s on 16 vCPUs (AMD EPYC)."]}}